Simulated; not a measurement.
{"formula": "NaAcSe2", "space_group": "R-3m", "property": "effective masses", "method": {"name": "r²SCAN+rVV10 without spin–orbit coupling or phonons, as the bare bands' conductivity masses, averaged over each edge's carriers at 300 K", "program": "The DFT code and BoltzTraP2 26.3.1", "known_error": "In our tests against HSE06 with spin–orbit coupling, r²SCAN's mean masses were 8% off for the electrons of 12 semiconductors and 13% off for the holes of nine, which were mostly too light."}, "notes": ["A carrier's mass is the harmonic mean over directions.", "The distance to the next band is the least at one k-point, among the states within 0.1 eV of the edge.", "Spin–orbit coupling on its heavy atoms can change the masses markedly.", "Coordinates of k are in the reciprocal axes of the conventional cell.", "The remaining notes are on the crystal's structure and ground state.", "The gap in r²SCAN+rVV10 is typically 20 to 30% too narrow, by our tests."], "values": {"electron_mass_mₑ": 0.52, "electron_masses_by_direction_mₑ": {"in the ab plane": 0.51, "along c": 0.55}, "electron_density_of_states_mass_mₑ": 1.3, "effective_density_of_conduction_states_at_300_K_per_cm3": 3.6e+19, "conduction_bottom_at": "zone-boundary point k = (0, 0.5, 1)", "distance_to_the_next_conduction_band_eV": 2.04, "hole_mass_mₑ": 1.4, "hole_masses_by_direction_mₑ": {"in the ab plane": 2.2, "along c": 0.81}, "hole_density_of_states_mass_mₑ": 4.1, "effective_density_of_valence_states_at_300_K_per_cm3": 2e+20, "valence_top_at": "near k = (0.05, 0.04, 0)", "distance_to_the_next_valence_band_eV": 0.08}, "structure": {"cell": {"a": 4.486, "c": 20.654}, "sites": [["Na", "3a", 0, 0, 0], ["Ac", "3b", 0, 0, 0.5], ["Se", "6c", 0, 0, 0.2497]], "relaxed_in": "r²SCAN+rVV10", "starting_structure": "a calculated one from the Alexandria database"}, "ground_state": {"method": "r²SCAN+rVV10", "program": "dft", "energy_above_hull_meV_per_atom": 0, "magnetic_order": "none"}, "run_times": {"this_property": ["r²SCAN+rVV10 single point with band energies, 7 runs (4 atoms, 108 k-points): from 7 s (bands at 58 k-points) to 20 s (bands at 320 k-points) on 4 vCPUs, summing to 1.7 min.", "BoltzTraP2, band interpolation and Boltzmann transport (4 atoms, 4 bands, 674 irreducible k-points): 37 s on 4 vCPUs (AMD EPYC).", "Together these used 9.3 vCPU-minutes."]}}